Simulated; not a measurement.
{"formula": "K2LiNpSe4", "space_group": "P2/m", "property": "orbital make-up of the electronic states", "method": {"name": "r²SCAN+rVV10, with Löwdin's projections of the states", "program": "our DFT code", "known_error": "In our tests on 61 crystals, our DFT code and VASP agreed within 0.05 eV on a centre and 1 point on a share nine times in ten, but another choice of orbitals often changes a share by 10 to 60% of itself, and typically moves a centre by 0.1 eV, or by 0.3 for an early metal's d and 0.7 for a metal's p."}, "notes": ["Our DFT code projects the states on free atoms' orbitals, made orthogonal by Löwdin's method, and our own script averages over energy, so counts and shares are approximate.", "A shell's centre is the mean energy of the middle 80% of its filled states, over all its element's atoms, and its marks are the means around their 10% and 90% points. Its count includes its share of the bonds, so a formally empty shell has one too.", "Energies are from the valence-band top, and states are counted down to −12 eV, or −17 for K 3p, Np 6d and Se 4p. A shell may have gaps between its marks, so its centre is a mean and needn't be a level. Weight in a distant band can pull a mark far out, and the centre too.", "In reality the 5f states of Np are much changed by spin–orbit coupling and by correlation, which are left out, so their figures are only a rough guide.", "The shares of the highest filled and the lowest empty state are means over any states that are degenerate with them. Those within 0.3 eV can differ, since a flatter band nearby can outweigh that state.", "The rest of the states lies in shells that aren't named, such as most elements' outer s, or in no orbital, as between the atoms. Most metals' empty p shells aren't projected on, so their neighbours' counts and shares take in part of that weight.", "The d shell of Np is wide enough to take in part of the neighbours' states, so its weight in the filled states can be too high.", "These states are calculated without spin–orbit coupling, which would split Se 4p.", "The remaining notes are on the crystal's structure and ground state.", "A partly filled 5f shell has several states in r²SCAN, and a calculation can end in one that is up to 0.1 eV per atom above the lowest, with another gap and another ranking of the magnetic orders.", "The ground state's moments on neptunium are the spins alone, without the orbital moments that spin–orbit coupling brings. The real moments on neptunium, and their order, may be quite different, or they may vanish.", "r²SCAN puts the filled 5f levels of neptunium too high and the empty ones too low, so the real gap may be much wider than r²SCAN's.", "r²SCAN+rVV10 can choose the wrong magnetic order, or give one to a crystal that really has none."], "caution": "The crystal's structure or ground state is in some doubt; see the notes after the results.", "structure": {"cell": {"a": 6.942, "b": 4.223, "c": 7.845, "beta": 107.53}, "sites": [["K", "1a", 0, 0, 0], ["K", "1e", 0.5, 0.5, 0], ["Li", "1f", 0, 0.5, 0.5], ["Np", "1g", 0.5, 0, 0.5], ["Se", "2m", 0.2509, 0, 0.6986], ["Se", "2n", 0.2684, 0.5, 0.2969]], "relaxed_in": "r²SCAN+rVV10", "starting_structure": "a calculated one from the Alexandria database"}, "values": {"filled_shells": {"K 3p": {"electrons_per_atom": 6.0, "centre_eV": -13.38, "lower_mark_eV": -13.7, "upper_mark_eV": -13.0}, "Np 6d": {"electrons_per_atom": 2.5, "centre_eV": null, "lower_mark_eV": null, "upper_mark_eV": -1.3}, "Np 5f": {"electrons_per_atom": 3.9, "centre_eV": -1.03, "lower_mark_eV": -1.8, "upper_mark_eV": -0.4}, "Se 4p": {"electrons_per_atom": 4.7, "centre_eV": -1.62, "lower_mark_eV": -2.8, "upper_mark_eV": -0.5}}, "shares_within_0.3_eV_of_the_valence_band_top_percent": {"Se 4p": 70, "Np 5f": 26, "Np 6d": 2, "the rest": 2}, "shares_within_0.3_eV_of_the_conduction_band_bottom_percent": {"Np 5f": 63, "Se 4p": 32, "Np 6d": 1, "the rest": 3}, "shares_of_the_highest_filled_state_percent": {"Np 5f": 70, "Se 4p": 29, "the rest": 1}, "shares_of_the_lowest_empty_state_percent": {"Se 4p": 52, "Np 5f": 42, "the rest": 5}}, "ground_state": {"method": "r²SCAN+rVV10", "program": "our DFT code", "energy_above_hull_meV_per_atom": 89, "magnetic_order": "antiferromagnetic"}, "notes_on_the_results": {"notes": ["Part of Np 6d lies far down, among the s bands, which pull its lower mark down to −11.8 eV, and can pull its centre too, which comes out at −3.64 eV, so neither is given as a value.", "The highest energy at which K 3p holds most of the states is −13.04 eV, and the next band begins 0.55 eV above that.", "The remaining notes are on the crystal's structure and ground state.", "The ground state's band edges weren't searched for again with spin–orbit coupling, so its gap with that may be too wide."]}, "run_times": {"this_property": ["Our DFT code, r²SCAN+rVV10 single point with density of states (32 atoms, 63 k-points, 208-point k-mesh for the density of states, spin-polarised): 14 min on 16 vCPUs (Intel Xeon)."]}}